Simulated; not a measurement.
{"material": "amorphous SiO₂/largely crystalline HfO₂ with an oxide layer of 50% Tc and 50% Yb", "family": "dipole layers between amorphous silica and largely crystalline hafnia", "design": {"dopant": "Tc", "codopant": "Yb", "share": 50}, "added_cations_1e14_per_cm2": {"Tc": 3.63, "Yb": 3.63}, "method": "Learned potentials made this structure. NEP89 quenched the two films, and PET-MAD relaxed them, and then, with every mass set to 25 u, melted the middle of the stack at 5000 K, held it at 3200 K for 4.5 ps, cooled it to 1400 K in 9 ps and then to 100 K, and relaxed it. r²SCAN in VASP at 420 eV (PAW, Γ point, dipole correction) then relaxed it for up to 12 steps, towards 0.12 eV/Å. Atoms tagged 0 stayed where the potentials put them, and those tagged 2 moved as one body. A threshold shift is the vacuum step of a blank, which is the same stack with a layer of HfO₂, less this stack's. The learned potential is poor for open 4f shells, so it melted Lu in place of Yb, and only the DFT relaxation tells the two apart. There Yb is trivalent, with its 4f electrons held in the core, so their levels are left out of the gap. In trials with Tc alone, no chain of bonds joined the silica to the hafnia in 8 of 11 cells. The shift of such a cell is that of two separate faces with the oxide between them, and not of a bonded gate stack. Our DFT code has no PAW file of Eu, Gd or Yb with 4f in the core, so VASP calculated these cells. The undoped ones are our DFT code's.", "check_against_measurements": "This method missed its check: for six elements, differences between mean shifts were 0.32 V off, where 0.25 was allowed and predicting no change gives 0.44. That supports a large change's direction, and not its size. The other quantities are unchecked. No measured shift was compared for Tc. No measured shift was compared for Yb.", "limits": "There is no silicon channel, gate metal or fixed charge, and the layer was put at the interface by hand. The potentials have no explicit long-range electrostatics. PET-MAD's energies favour large dipoles more than r²SCAN's do, so it probably exaggerates differences between layers. The slab's free faces can set its gap. The melt's height is fixed by an assumed volume for each oxide, which the added thickness mostly repeats.", "note": "This is one small glass. Its step scatters from glass to glass by 0.6 to 1.2 V, depending on the layer, so only the mean of many is a prediction. A state's shares are of its weight inside VASP's PAW spheres, and another division would give other shares.", "zero_of_the_shifts": "The blank only adds HfO₂ to HfO₂, which should shift nothing, yet its vacuum step lies 0.26 ± 0.05 V from that of the stack with no layer, for an unknown cause. So the zero of these shifts is unsure by about that much, and those from the blank were mostly more negative than the measured ones.", "r2SCAN": {"vacuum_step_hafnia_less_silica_eV": -1.779, "slab_gap_eV": 1.139, "highest_filled_state_shares": {"Si": 0.0, "O": 0.9, "Hf": 0.1, "Tc": 0.0, "Yb": 0.0}, "lowest_empty_state_shares": {"Si": 0.0, "O": 0.3, "Hf": 0.04, "Tc": 0.61, "Yb": 0.05}, "threshold_shift_V": 0.299, "largest_force_left_eV_per_angstrom": 0.33, "dopants": {"Tc": {"effective_coordination_number": 4.06, "oxygen_bond_angstrom": 1.736, "share_of_its_oxygens_on_Si": 0.06, "share_of_its_oxygens_on_Hf": 0.29}, "Yb": {"effective_coordination_number": 4.21, "oxygen_bond_angstrom": 2.136, "share_of_its_oxygens_on_Si": 0.4, "share_of_its_oxygens_on_Hf": 0.33}}, "Si_O_Si_bridges": 42, "oxygens_on_one_Si": 12, "O_O_bonds": 0}, "structure_from_the_learned_potentials": {"cell_angstrom": [10.5, 10.5, 31.0], "elements": "Si O Si O O O O O O Si O O Si O O O Si O O O Si O O O Si O O O O O Si O Si Si Si Si Si Si O O O O O Si Si O O O Si O O Si O Si Si O O Si O Si O O O O Si O O O O O Si O O Hf O O O O O O O O Hf Hf O Hf O O Hf O O O O O O O O O Hf Hf Hf Hf Hf Hf Hf O Hf O O O O O Hf Hf Hf Hf O O O Hf O O O Hf O O O Hf O O O O O Hf Hf O O O O Hf O Hf O O O O Tc O O O O O O Yb Yb Yb Yb Tc O O O O O O O Tc Tc O O O O O", "tags": "0010100110000100011111110000010100001110001101101101011001100100011011102112212211121121212121122212121112211112112122112222112222121221121212211111111111111111111111111111", "positions_angstrom": [[4.132, 8.754, 6.063], [2.688, 8.373, 5.362], [1.7, 6.549, 18.887], [7.721, 10.191, 6.425], [3.13, 7.75, 14.684], [3.812, 10.216, 6.671], [1.936, 1.716, 6.182], [4.778, 10.112, 9.932], [8.234, 7.448, 10.157], [5.612, 3.394, 6.775], [0.353, 2.418, 8.272], [10.269, 0.332, 6.778], [8.254, 7.881, 8.599], [9.326, 2.969, 10.43], [8.756, 3.938, 8.034], [3.432, 5.638, 8.482], [9.342, 2.672, 8.865], [4.311, 2.17, 10.438], [8.468, 3.315, 12.855], [10.092, 6.11, 11.816], [3.695, 9.226, 10.813], [6.748, 2.862, 10.747], [9.472, 4.536, 17.82], [1.326, 6.314, 9.981], [0.407, 1.832, 6.733], [3.043, 1.366, 8.451], [9.001, 9.326, 8.582], [4.945, 4.82, 6.352], [0.233, 7.231, 5.683], [3.559, 2.677, 17.148], [9.237, 6.753, 6.122], [3.421, 7.866, 9.998], [8.638, 3.799, 6.407], [2.546, 6.866, 9.107], [3.883, 5.871, 6.927], [1.753, 7.31, 6.209], [1.198, 6.119, 11.579], [8.091, 3.546, 11.332], [2.581, 10.464, 10.71], [9.83, 2.774, 5.906], [2.514, 5.866, 6.031], [5.71, 3.415, 8.38], [4.086, 3.752, 13.441], [3.788, 4.771, 12.231], [7.04, 8.724, 6.206], [4.684, 4.563, 10.854], [4.18, 6.272, 12.745], [8.46, 1.379, 8.387], [5.37, 3.321, 10.031], [2.096, 7.95, 18.157], [4.424, 7.41, 6.952], [3.275, 7.57, 13.116], [5.634, 8.903, 5.401], [8.542, 6.495, 11.438], [6.672, 7.485, 16.963], [9.16, 6.843, 7.745], [8.917, 5.226, 5.694], [3.667, 0.85, 9.838], [9.312, 8.536, 14.464], [3.354, 1.25, 6.883], [6.888, 8.104, 7.727], [1.789, 7.375, 12.428], [7.098, 3.296, 6.11], [4.581, 2.198, 6.371], [8.854, 0.055, 7.537], [3.966, 8.852, 12.357], [5.184, 8.006, 17.219], [1.863, 7.658, 7.829], [2.142, 4.83, 11.948], [7.896, 7.155, 12.791], [8.269, 7.208, 14.374], [8.114, 7.74, 5.459], [9.144, 1.475, 25.584], [3.528, 4.275, 18.297], [3.014, 6.178, 19.769], [6.335, 1.472, 25.634], [9.145, 4.977, 25.582], [8.789, 1.787, 17.74], [1.405, 3.224, 23.822], [3.9, 8.473, 25.585], [5.683, 6.965, 20.388], [1.919, 5.451, 17.686], [9.682, 6.575, 21.535], [10.439, 10.222, 25.211], [5.835, 1.172, 18.463], [4.005, 3.378, 21.492], [3.895, 1.48, 25.58], [1.12, 1.851, 17.977], [7.773, 1.474, 24.111], [5.202, 1.69, 21.37], [3.936, 6.723, 23.625], [0.006, 8.443, 21.553], [9.151, 8.476, 25.585], [5.337, 4.936, 21.923], [7.654, 3.228, 20.121], [3.892, 4.977, 25.586], [6.334, 4.973, 25.635], [3.93, 3.231, 23.625], [6.66, 5.062, 20.444], [5.189, 6.724, 25.211], [6.776, 1.314, 20.152], [2.524, 4.975, 24.109], [9.283, 3.213, 21.47], [7.052, 8.477, 20.085], [3.978, 6.599, 21.522], [6.655, 3.224, 23.822], [10.442, 6.724, 25.206], [4.82, 1.066, 15.517], [5.645, 9.8, 20.537], [7.19, 5.977, 17.378], [8.035, 1.439, 22.01], [9.181, 3.223, 23.628], [9.066, 6.475, 18.08], [1.486, 1.641, 20.104], [7.772, 4.974, 24.111], [3.956, 10.383, 21.423], [9.184, 10.222, 23.627], [1.086, 4.975, 25.632], [8.012, 4.977, 21.993], [9.432, 10.099, 21.585], [1.085, 1.473, 25.638], [6.342, 8.476, 25.636], [6.659, 10.223, 23.819], [5.185, 3.224, 25.209], [8.765, 1.095, 14.56], [8.867, 5.816, 14.898], [6.66, 6.725, 23.824], [5.192, 10.222, 25.209], [1.408, 10.224, 23.823], [3.935, 10.221, 23.628], [4.367, 5.144, 16.618], [9.185, 6.726, 23.625], [6.769, 2.761, 15.254], [2.528, 8.475, 24.111], [2.521, 1.475, 24.112], [2.698, 1.538, 21.937], [2.815, 4.996, 22.061], [1.411, 6.726, 23.817], [10.498, 4.818, 21.68], [10.435, 3.223, 25.211], [0.05, 1.301, 21.469], [7.777, 8.474, 24.112], [1.092, 8.473, 25.634], [3.231, 8.493, 21.85], [10.315, 7.822, 17.145], [0.754, 0.055, 13.814], [10.113, 2.804, 17.734], [10.41, 3.069, 15.994], [9.123, 10.174, 12.256], [8.188, 10.254, 19.983], [3.022, 0.316, 19.642], [7.928, 8.441, 21.918], [10.372, 3.004, 19.657], [4.627, 3.426, 15.385], [4.012, 0.693, 17.695], [3.434, 7.095, 16.566], [8.719, 3.727, 14.789], [6.533, 0.902, 15.063], [7.064, 7.674, 15.37], [5.059, 4.077, 19.592], [8.25, 6.528, 19.966], [6.477, 0.216, 13.54], [10.205, 10.259, 16.399], [0.401, 10.031, 19.018], [7.816, 5.12, 11.065], [9.62, 10.228, 13.843], [0.707, 9.389, 17.455], [2.246, 9.932, 16.822], [0.215, 6.54, 19.512], [7.68, 8.252, 18.064], [2.656, 3.234, 19.911], [7.142, 10.354, 16.213]]}, "structure_after_r2SCAN": {"cell_angstrom": [10.5, 10.5, 31.0], "elements": "Si O Si O O O O O O Si O O Si O O O Si O O O Si O O O Si O O O O O Si O Si Si Si Si Si Si O O O O O Si Si O O O Si O O Si O Si Si O O Si O Si O O O O Si O O O O O Si O O Hf O O O O O O O O Hf Hf O Hf O O Hf O O O O O O O O O Hf Hf Hf Hf Hf Hf Hf O Hf O O O O O Hf Hf Hf Hf O O O Hf O O O Hf O O O Hf O O O O O Hf Hf O O O O Hf O Hf O O O O Tc O O O O O O Yb Yb Yb Yb Tc O O O O O O O Tc Tc O O O O O", "tags": "0010100110000100011111110000010100001110001101101101011001100100011011102112212211121121212121122212121112211112112122112222112222121221121212211111111111111111111111111111", "positions_angstrom": [[4.132, 8.754, 6.063], [2.688, 8.373, 5.362], [1.652, 6.063, 18.548], [7.721, 10.191, 6.425], [3.181, 7.702, 14.6], [3.812, 10.216, 6.671], [1.936, 1.716, 6.182], [4.792, 10.12, 9.887], [8.266, 7.472, 10.161], [5.612, 3.394, 6.775], [0.353, 2.418, 8.272], [10.269, 0.332, 6.778], [8.254, 7.881, 8.599], [9.335, 2.904, 10.448], [8.756, 3.938, 8.034], [3.432, 5.638, 8.482], [9.342, 2.672, 8.865], [4.315, 2.166, 10.448], [8.42, 3.492, 12.857], [10.12, 6.052, 11.8], [3.73, 9.226, 10.779], [6.734, 2.834, 10.779], [9.325, 4.115, 17.292], [1.322, 6.299, 9.959], [0.407, 1.832, 6.733], [3.043, 1.366, 8.451], [9.001, 9.326, 8.582], [4.945, 4.82, 6.352], [0.233, 7.231, 5.683], [3.751, 2.288, 16.804], [9.237, 6.753, 6.122], [3.424, 7.861, 9.995], [8.638, 3.799, 6.407], [2.546, 6.866, 9.107], [3.883, 5.871, 6.927], [1.753, 7.31, 6.209], [1.219, 6.092, 11.55], [8.094, 3.54, 11.296], [2.605, 10.456, 10.711], [9.83, 2.774, 5.906], [2.514, 5.866, 6.031], [5.71, 3.415, 8.38], [4.166, 3.674, 13.276], [3.818, 4.751, 12.136], [7.04, 8.724, 6.206], [4.702, 4.582, 10.763], [4.211, 6.239, 12.671], [8.46, 1.379, 8.387], [5.383, 3.304, 10.008], [2.071, 7.509, 17.924], [4.424, 7.41, 6.952], [3.325, 7.549, 13.031], [5.634, 8.903, 5.401], [8.586, 6.416, 11.341], [6.654, 7.213, 16.666], [9.16, 6.843, 7.745], [8.917, 5.226, 5.694], [3.671, 0.856, 9.831], [9.407, 8.465, 14.24], [3.354, 1.25, 6.883], [6.888, 8.104, 7.727], [1.822, 7.355, 12.38], [7.098, 3.296, 6.11], [4.581, 2.198, 6.371], [8.854, 0.055, 7.537], [4.032, 8.839, 12.316], [5.196, 7.78, 17.002], [1.863, 7.658, 7.829], [2.166, 4.808, 11.917], [7.924, 6.935, 12.734], [8.375, 7.152, 14.262], [8.114, 7.74, 5.459], [9.198, 0.997, 25.157], [3.511, 3.863, 17.967], [3.012, 5.689, 19.376], [6.389, 0.995, 25.207], [9.199, 4.5, 25.155], [9.023, 1.386, 17.246], [1.459, 2.746, 23.396], [3.954, 7.996, 25.158], [5.706, 6.509, 20.023], [1.829, 4.956, 17.351], [9.659, 6.13, 21.107], [10.493, 9.744, 24.784], [5.954, 0.719, 18.082], [4.06, 2.91, 21.096], [3.949, 1.002, 25.153], [1.291, 1.5, 17.543], [7.826, 0.997, 23.684], [5.232, 1.225, 20.972], [3.99, 6.245, 23.198], [0.025, 7.979, 21.108], [9.205, 7.998, 25.158], [5.377, 4.46, 21.52], [7.693, 2.757, 19.741], [3.946, 4.5, 25.159], [6.388, 4.495, 25.208], [3.984, 2.753, 23.198], [6.695, 4.603, 20.042], [5.243, 6.246, 24.784], [6.83, 0.834, 19.806], [2.578, 4.498, 23.682], [9.331, 2.775, 21.066], [7.082, 8.009, 19.727], [4.014, 6.12, 21.121], [6.709, 2.747, 23.394], [10.496, 6.246, 24.78], [5.03, 0.716, 15.14], [5.705, 9.346, 20.184], [7.105, 5.655, 16.966], [8.086, 0.965, 21.6], [9.235, 2.745, 23.2], [9.049, 6.075, 17.606], [1.562, 1.166, 19.696], [7.826, 4.497, 23.684], [4.005, 9.914, 21.017], [9.238, 9.745, 23.2], [1.14, 4.497, 25.205], [8.041, 4.528, 21.576], [9.492, 9.654, 21.164], [1.139, 0.995, 25.211], [6.395, 7.998, 25.21], [6.712, 9.746, 23.392], [5.239, 2.747, 24.782], [9.081, 0.984, 14.26], [9.063, 5.881, 15.012], [6.714, 6.248, 23.397], [5.246, 9.745, 24.782], [1.462, 9.747, 23.396], [3.989, 9.743, 23.201], [4.358, 4.851, 16.372], [9.239, 6.248, 23.198], [6.944, 2.539, 15.068], [2.582, 7.998, 23.684], [2.575, 0.997, 23.685], [2.717, 1.043, 21.515], [2.865, 4.514, 21.643], [1.465, 6.248, 23.39], [10.502, 4.383, 21.267], [10.489, 2.745, 24.784], [0.064, 0.895, 21.007], [7.831, 7.997, 23.685], [1.146, 7.995, 25.207], [3.296, 8.018, 21.432], [10.332, 7.532, 16.875], [1.072, -0.137, 13.753], [10.303, 2.451, 17.328], [10.612, 2.857, 15.624], [9.604, 10.052, 11.999], [8.225, 9.778, 19.608], [3.132, -0.096, 19.23], [7.996, 7.948, 21.514], [10.435, 2.65, 19.203], [4.785, 3.194, 15.144], [4.138, 0.265, 17.301], [3.455, 6.802, 16.377], [8.822, 3.751, 14.811], [6.75, 0.714, 14.774], [7.059, 7.559, 15.122], [5.087, 3.658, 19.199], [8.231, 6.055, 19.518], [6.844, 0.14, 13.209], [10.37, 9.974, 16.137], [0.521, 9.732, 18.753], [7.88, 5.078, 10.835], [9.934, 10.102, 13.622], [0.785, 9.032, 17.187], [2.363, 9.481, 16.592], [0.144, 6.048, 19.099], [7.733, 7.87, 17.738], [2.706, 2.766, 19.53], [7.447, 10.142, 15.828]]}, "run_times": ["melt and quench of 2 cells with the learned potential PET-MAD, 64 runs (172 atoms): 3,918 to 6,129 s each on 4 vCPUs (AMD EPYC).", "r²SCAN relaxation in VASP, 125 runs (172 atoms): 1,512 to 23,569 s each on 16 vCPUs (AMD EPYC, Intel Xeon).", "HSE06 single point in VASP, 4 runs (172 atoms): 1,584 to 2,868 s each on 16 vCPUs (AMD EPYC).", "r²SCAN relaxation in VASP, with no result as it passed its time limit, 2 runs: 24,004 s each on 16 vCPUs (AMD EPYC)."]}